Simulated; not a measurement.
{"film": "amorphous InGaZnO₄ (cooled at 3 K/ps)", "defect": "one added H", "method": "Plane-wave PAW DFT in VASP 6.6.1, with the potentials In_d, Ga_d_GW, Zn, O and H, at 450 eV, in a periodic amorphous cell of about 72 metal atoms, made self-consistent at the one k-point (¼, ¼, ¼). Each run begins with a rough one in PBEsol, which in a charged cell gives a BRMIX warning, as it starts from neutral atoms. Every run is a single point at a structure that r²SCAN relaxed in our DFT code, in a cell that a learned potential had quenched. A defect's structure is a minimum from a search about one site. It needn't be the lowest there, nor its charge the stable one. The cell has one defect for about 100 O, and a uniform background cancels any charge. Its O are matched to the perfect film's by the least movement, which also names any vacant site, and a distance from the defect is from the nearest of that site and its H. r²SCAN and LAK are meta-GGAs, and HSE06 is a screened hybrid. A shift is a core electron's binding energy, as XPS sees it, less its element's mean in the perfect cell. An initial-state shift has no hole, and is that of the depth of r²SCAN's 1s level, for the metals too. A shift with the hole comes from the cost in total energy of taking an electron from one atom's O 1s, In 3d, Ga 2p or Zn 2p shell and out of the cell, while the valence electrons relax, without spin, and the atoms and the other core electrons are held. That cost less the 1s level's depth is set against its mean over eight O, or two atoms of that metal, drawn at random from the perfect cell, and the difference is added to the initial-state shift. A defect's cell is aligned with the perfect one on the levels of the half of the atoms that lie furthest from the defect. The atoms described are any hydroxyl's O, the nearest metal to any H on metal and, where electrons are trapped, the nearby metal or pair of metals whose spheres gain most s electrons in r²SCAN. Beside an H, those must also match the metals that hold the electrons in our DFT code. If that leaves no O or no metal, the most changed one is added, which is that within 4 Å whose 1s level the defect moves most, up or down. In, Ga and Zn count as bonded to O within 2.65, 2.35 and 2.5 Å, and to H within 2.45, 2.2 and 2.25, and H to O within 1.3.", "film's_making": "The film is modelled by 8 cubic, periodic and stoichiometric cells of 168 atoms, with no surface and no hydrogen of their own. A learned potential cooled each from a melt, at 3 K/ps from 1,900 to 700 K, at no pressure. r²SCAN relaxed the cells to zero pressure, though a cube keeps a shear stress of about 1 GPa, and aged them: it put a vacancy (neutral, and +2) or a proton at each O, or a hydride beside each metal atom, relaxed, undid that and relaxed again, and kept any form that was over 0.04 eV lower with no O–O or metal–metal bond. A wider search can still find lower ones. A sputtered or ALD film isn't made so, and its structure may differ.", "known_errors": "An initial-state shift can have the wrong sign beside a defect: in our first 450 or so defects, r²SCAN's hole added 0.4 to 1.0 eV at a hydroxyl, and took 0.3 to 1.0 eV from a metal with trapped electrons, 0.2 ± 0.1 from a hydride's metal and 0.1 ± 0.2 from an O beside a vacancy. Beside a charged defect that was alone, with no free carriers, the shifts would be roughly 0.2 eV higher for each positive charge and lower for each negative one, which can be 100% of them, and that isn't added. The few drawn atoms leave the zero of the shifts with a hole unsure by about 0.04 eV, or 8% of a shift of 0.5 eV. In five defects' cells, a cutoff of 600 eV or four k-points moved r²SCAN's shifts by at most 0.01 eV, or 2% of their mean size. Between gases, such shifts were within about 5% of those of PySCF with all electrons, though each metal had only two or three gases. No larger cell was tried, and no second code has repeated a film.", "lab_check": "Against hydroxyls' measured O 1s shifts in eight crystalline hydroxides and oxyhydroxides, r²SCAN's were 14% (0.16 eV) off on average, mostly too small, which passes our bar of 25%. LAK's and HSE06's were 12% off. In amorphous InGaZnO₄, ZnGa₂O₄ and ZnAl₂O₄, seven separations of O 1s from a metal's line, less the same in that metal's own oxide, were 92% (0.23 eV) off in r²SCAN, which misses that bar, though the sources themselves scatter by 0.1 to 0.3 eV. The shifts of metal–metal bonds in GaSe and InSe had the right sign and were 33% too small, but are too few for a test. No shift at a vacancy or a hydride was checked.", "series": "XPS shifts: added H atoms in amorphous InGaZnO₄ (cooled at 3 K/ps)", "cell": {"name": "cell 3, site 115", "atoms_with_no_defect": "In24 Ga24 Zn24 O96", "side_Å": 12.85, "film's_density_g/cm³": 5.88}, "charge": "−1", "hydrogen_is": "a hydroxyl", "atoms_within_4_Å_of_the_defect_or_described_below,_by_their_numbers_in_this_cell,_xyz_in_Å": "H 168: 0.00 0.00 0.00; O 122: -0.28 0.95 -0.24; O 148: 0.38 -1.63 0.07; Zn 53: -1.22 0.07 -2.10; O 162: -1.24 -0.28 2.18; Ga 29: 1.11 2.05 -1.02; In 2: -0.95 1.73 1.76; O 106: 0.69 0.28 -2.56; In 14: 1.91 -1.17 -1.46; Zn 56: -1.41 -2.07 1.56; O 140: 2.69 1.08 -0.87; O 153: -1.88 -1.69 -1.85; In 18: 1.62 -2.21 1.77; Ga 44: -0.66 -2.96 -1.19; O 115: 0.99 1.85 2.59; O 166: 3.15 -1.53 0.33; O 131: 0.90 3.39 0.36; O 83: 0.85 -2.80 -2.29; O 134: 1.61 -0.79 3.36; In 21: 3.75 0.47 0.86; O 137: -1.58 -3.60 0.33; O 132: -2.40 1.42 -2.83; In 8: -3.00 2.53 -0.71", "about_this_form": ["A wider search in r²SCAN has since found a lower form at this site and charge.", "In r²SCAN this form's highest filled level lies over the conduction edge or within 0.3 eV of it, so in a larger cell the band may take its electrons.", "Its H is bonded as at charge +1, and metals nearby trap the two further electrons. Except in Ga-rich films with no In, such forms nearly always lie over their site's form at +1 in HSE06, even with the Fermi level at the conduction edge.", "The film doesn't go back once this defect is undone, so its changes include a lasting rearrangement."], "atoms": [{"line": "O 1s of atom 122", "is": "a hydroxyl's O", "neighbours_(and_how_many_O_each_metal_has)": "Ga at 1.93 Å (4 O), In at 2.25 Å (5 O), Zn at 2.27 Å (4 O); H at 1.018 Å", "from_the_defect_Å": 1.02, "in_the_perfect_film": "Ga at 1.90 Å (4 O), Zn at 2.11 Å (4 O), In at 2.17 Å (5 O), In at 2.23 Å (5 O)", "moved_from_there_Å": 0.87, "initial-state_shift_in_r²SCAN_eV": 1.22, "of_which_the_change_from_the_perfect_film_eV": 0.54, "shift_with_the_hole_eV": {"r²SCAN": 1.4, "LAK": 1.48, "HSE06": 1.39}}, {"line": "In 3d of atom 8", "is": "a metal with a share of the trapped electrons", "neighbours": "O at 2.13, 2.23, 2.38 and 2.46 Å; nearest metal Ga at 3.14 Å", "from_the_defect_Å": 3.99, "in_the_perfect_film": "O at 2.05, 2.11, 2.16, 2.17 and 2.26 Å; nearest metal Zn at 3.07 Å", "moved_from_there_Å": 0.21, "s_electrons_gained_in_r²SCAN": 0.26, "initial-state_shift_in_r²SCAN_eV": 0.36, "of_which_the_change_from_the_perfect_film_eV": -0.15, "shift_with_the_hole_eV": {"r²SCAN": -0.77, "LAK": -0.75, "HSE06": -0.93}}], "other_atoms_within_4_Å": {"columns": "the atom (and its neighbours), its distance from the defect in Å, its initial-state shift in r²SCAN, and the change in that from the perfect film, in eV", "rows": ["O 148 (In2GaZn) 1.67 -0.18 0.34", "Zn 53 (4 O) 2.43 0.53 0.34", "O 162 (In2Zn) 2.52 -0.57 -0.01", "Ga 29 (4 O) 2.54 0.80 0.39", "In 2 (5 O) 2.65 0.51 -0.04", "O 106 (InGaZn) 2.66 0.58 0.31", "In 14 (6 O) 2.68 0.23 0.44", "Zn 56 (5 O) 2.95 -0.01 0.21", "O 140 (In2GaZn, was In2Ga) 3.02 0.69 0.57", "O 153 (InGaZn) 3.13 -0.15 0.14", "In 18 (6 O, was 5 O) 3.26 0.08 0.04", "Ga 44 (5 O) 3.26 -0.05 0.34", "O 115 (InGa2) 3.33 0.09 -0.03", "O 166 (In3Ga) 3.52 0.81 0.38", "O 131 (Ga3) 3.53 0.63 0.11", "O 83 (InGaZn) 3.71 -0.25 0.28", "O 134 (InGa2Zn) 3.81 0.29 0.14", "In 21 (5 O) 3.87 0.38 0.10", "O 137 (Ga2Zn) 3.95 0.26 0.40", "O 132 (In2GaZn) 3.98 0.53 0.17"]}, "initial-state_shifts_in_r²SCAN_of_the_cell's_95_O_other_than_a_hydroxyl's": {"mean_change_from_the_perfect_film_of_the_12_within_4_Å_eV": 0.23, "greatest_eV": {"here": 0.81, "at_the_same_sites_in_the_perfect_film": 1.07}, "number_over_+0.8_eV": {"here": 1, "at_the_same_sites_in_the_perfect_film": 1}}, "rough_addition_to_the_shifts_beside_the_defect_if_it_were_alone,_with_no_background_or_free_carriers,_as_a_point_charge_in_the_film's_calculated_static_permittivity_eV": -0.21, "mean_seconds_for_one_hole_on_16_vCPUs,_with_the_last_two_starting_from_r²SCAN's_orbitals": {"the start in PBEsol": 229, "r²SCAN": 448, "LAK": 526, "HSE06": 2834}, "run_times": ["r²SCAN ground state, with core levels and field gradients, in VASP, 2 runs (168 to 169 atoms): 768 to 847 s each on 16 vCPUs (AMD EPYC, Intel Xeon).", "single points with a core hole in r²SCAN, then LAK, then HSE06, in VASP, 2 runs (169 atoms): 3,973 to 4,099 s each on 16 vCPUs (AMD EPYC).", "LAK ground state, with core levels and field gradients, in VASP (169 atoms): 816 s on 16 vCPUs (AMD EPYC).", "HSE06 ground state, with core levels and field gradients, in VASP (169 atoms): 3,920 s on 16 vCPUs (AMD EPYC)."]}